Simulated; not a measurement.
{"formula": "ZrMnPt6", "space_group": "P4/mmm", "property": "magnetic ground state among collinear orders", "method": {"name": "r²SCAN", "program": "dft", "known_error": "On metals of V to Ni other than oxides and halides in our tests, it told rightly whether a magnet has a net moment or is an antiferromagnet in 82 of 96, made strong magnets' net moments 14% too large on average, and gave moments to 13 of 22 that have no magnetic order. Its competing phases and elements may have used one too. Put on one zero, their energies agreed within 0.13 meV per atom in nine of ten, but about one magnetic run in fifty ended in another state."}, "notes": ["The moments are spins alone, and a site's is that within a sphere whose radius is about 0.4 of its atom's shortest bond.", "A label such as Pt1 counts that element's sites, in the structure's order.", "The values with spin–orbit coupling rest on a further run, with no atom moved and the spins started along c. All the others leave it out.", "The polarisation is averaged over about 0.1 eV.", "Moments that are too large can reverse the polarisation's sign, as they do in iron.", "In our tests r²SCAN made most magnetic metals' net moments too large, a few by over half. A weak moment can be several times too large, and even a large one may not be real."], "caution": "Some of these results are doubtful; see the notes after them.", "values": {"magnetic_order": "ferromagnetic", "kind_of_order_is_decided_in_this_method": true, "net_moment_μB_per_formula_unit": 4.96, "magnetisation_T": 0.46, "site_moments_μB": {"Mn": 4.2, "Pt1": 0.08, "Pt2": 0.16, "Pt3": 0.14}, "spin_polarisation_at_fermi_level_percent": 2, "with_spin_orbit": {"sizes_of_spin_moments_μB": {"Mn": 4.18, "Pt": {"from": 0.08, "to": 0.2}}, "net_spin_moment_μB_per_formula_unit": 4.99}, "without_it_on_the_same_k_points": {"sizes_of_spin_moments_μB": {"Mn": 4.19, "Pt": {"from": 0.1, "to": 0.23}}, "net_spin_moment_μB_per_formula_unit": 5.09}, "list_of_orders": [{"order": "parallel spins", "energy_meV_per_magnetic_atom": 0}, {"order": "spins opposed in none of the Mn–Mn pairs at 3.98 Å and all at 7.91 Å", "energy_meV_per_magnetic_atom": 5.6}, {"order": "spins opposed in half of the Mn–Mn pairs at 3.98 Å and all at 7.91 Å", "energy_meV_per_magnetic_atom": 21}, {"order": "spins opposed in half of the Mn–Mn pairs at 3.98 Å and none at 7.91 Å", "energy_meV_per_magnetic_atom": 21}, {"order": "spins opposed in all of the Mn–Mn pairs at 3.98 Å and none at 7.91 Å", "energy_meV_per_magnetic_atom": 50}]}, "structure": {"cell": {"a": 3.977, "c": 7.909}, "sites": [["Zr", "1a", 0, 0, 0], ["Mn", "1b", 0, 0, 0.5], ["Pt", "1c", 0.5, 0.5, 0], ["Pt", "1d", 0.5, 0.5, 0.5], ["Pt", "4i", 0, 0.5, 0.2539]], "relaxed_in": "r²SCAN", "starting_structure": "a calculated one from the Alexandria database"}, "ground_state": {"method": "r²SCAN", "program": "dft", "energy_above_hull_meV_per_atom": 0}, "notes_on_the_results": {"notes": ["By their coarse meshes of k-points, the list's energies can be several meV off.", "This is the lowest state found from seven collinear starts. The list's distances and energies, per Mn, are from rougher runs with fewer k-points, on the structure relaxed from parallel spins. With the full k-points, and relaxed only where that promised a gain, the best other state lies 6.1 meV per Mn higher. The list leaves out further states, from +24 up."]}}